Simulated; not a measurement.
{"formula": "ZrMnFe", "space_group": "Imma", "property": "magnetic ground state among collinear orders", "method": {"name": "r²SCAN", "program": "dft", "known_error": "On metals of V to Ni other than oxides and halides in our tests, it told rightly whether a magnet has a net moment or is an antiferromagnet in 82 of 96, made strong magnets' net moments 14% too large on average, and gave moments to 13 of 22 that have no magnetic order. Its competing phases and elements may have used any of our builds. Put on one zero, their energies agreed within 0.13 meV per atom in nine of ten, but about one magnetic run in fifty ended in another state."}, "notes": ["The moments are spins alone, and a site's is that within a sphere whose radius is about 0.4 of its atom's shortest bond.", "Moments that are too large can reverse the polarisation's sign, as they do in iron.", "r²SCAN puts the magnetic metals Cr, Fe and Co too low in energy beside many of their compounds, so one that has been made can seem unstable, most of all where that element is among its competing phases.", "In our tests r²SCAN made most magnetic metals' net moments too large, a few by over half. A weak moment can be several times too large, and even a large one may not be real."], "caution": "Some of these results are doubtful; see the notes after them.", "values": {"magnetic_order": "ferrimagnetic", "kind_of_order_is_decided_in_this_method": true, "net_moment_μB_per_formula_unit": 3.61, "magnetisation_T": 0.92, "site_moments_μB": {"Zr": -0.83, "Mn": 2.85, "Fe": 2.29}, "spin_polarisation_at_fermi_level_percent": -20, "list_of_orders": [{"order": "parallel spins on Mn and Fe with Zr opposed", "energy_meV_per_magnetic_atom": 0}, {"order": "spins opposed in none of the Fe–Fe pairs at 2.49 Å, 1/4 of the Fe–Mn pairs at 2.53 Å and half of the Mn–Mn pairs at 2.59 Å", "energy_meV_per_magnetic_atom": 45}, {"order": "spins opposed in none of the Fe–Fe pairs at 2.49 Å, half of the Fe–Mn pairs at 2.53 Å and none of the Mn–Mn pairs at 2.59 Å", "energy_meV_per_magnetic_atom": 90}, {"order": "spins opposed in all of the Fe–Fe pairs at 2.49 Å, half of the Fe–Mn pairs at 2.53 Å and none of the Mn–Mn pairs at 2.59 Å", "energy_meV_per_magnetic_atom": 175}, {"order": "Fe opposed to Mn (spins opposed in none of the Fe–Fe pairs at 2.49 Å, all of the Fe–Mn pairs at 2.53 Å and none of the Mn–Mn pairs at 2.59 Å)", "energy_meV_per_magnetic_atom": 183}]}, "structure": {"cell": {"a": 4.976, "b": 5.187, "c": 7.127}, "sites": [["Zr", "4e", 0, 0.25, 0.6235], ["Mn", "4a", 0, 0, 0], ["Fe", "4c", 0.25, 0.25, 0.25]], "relaxed_in": "r²SCAN", "starting_structure": "a calculated one from the Alexandria database"}, "ground_state": {"method": "r²SCAN", "program": "dft", "energy_above_hull_meV_per_atom": 53}, "notes_on_the_results": {"notes": ["By their coarse meshes of k-points, the list's energies can be several meV off.", "The polarisation is averaged over about 0.1 eV, and is negative since it favours the minority spin.", "Another structure of this formula, one from the Materials Project in space group Amm2, lies 11 meV per atom below the crystal.", "This is the lowest state found from 18 collinear starts. The list's distances and energies, per Mn or Fe atom, are from rougher runs with fewer k-points, on the structure relaxed from parallel spins. With the two compared states relaxed and with the full k-points, the best other state whose large spins aren't parallel lies 32 meV per Mn or Fe atom higher. The list leaves out further states, from +94 up.", "The best other state, which lay at +45 meV per Mn or Fe atom in the rougher runs, has relaxed into a structure that differs from the ground state's by a strain of up to 2.7% and shifts of up to 0.03 Å. A start with parallel spins that is relaxed from there reaches no clearly lower form."]}}